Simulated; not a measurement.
{"formula": "Nb6CrGa2", "space_group": "P-62m", "property": "plasma frequency and Fermi velocity", "method": {"name": "r²SCAN", "program": "The DFT code and BoltzTraP2 26.3.1", "known_error": "In our tests on 28 metals, its plasma frequencies missed the measured ones by 13% in the median and were mostly too high, most of all in the magnets Fe and FeSn, at 1.7 and 2.6 times the measured."}, "notes": ["BoltzTraP2 interpolated the bands from 740 irreducible k-points. The sums over the Fermi surface are at 300 K, without spin–orbit coupling. The plasma frequency is Drude's, unscreened. All electrons are taken to have one mean free path λ, which isn't calculated. Correlations that make electrons heavier are left out.", "The remaining notes are on the crystal's structure and ground state.", "r²SCAN puts the magnetic metals Cr, Fe and Co too low in energy beside many of their compounds, so one that has been made can seem unstable, most of all where that element is among its competing phases."], "structure": {"cell": {"a": 7.26, "c": 3.317}, "sites": [["Nb", "3f", 0.4133, 0, 0], ["Nb", "3g", 0.7421, 0, 0.5], ["Cr", "1a", 0, 0, 0], ["Ga", "2d", "1/3", "2/3", 0.5]], "relaxed_in": "r²SCAN", "starting_structure": "a calculated one from the Alexandria database"}, "values": {"plasma_frequency_eV": 3.5, "rms_fermi_velocity_1e5_m_per_s": 2.99, "resistivity_times_mean_free_path_1e-16_ohm_m2": 13.0, "lowest_plasma_frequency_eV": 2.31, "highest_plasma_frequency_eV": 5.1, "resistivity_times_mean_free_path_along_best_axis_1e-16_ohm_m2": 6.53, "resistivity_times_mean_free_path_along_worst_axis_1e-16_ohm_m2": 25.8}, "ground_state": {"method": "r²SCAN", "program": "dft", "energy_above_hull_meV_per_atom": 114, "magnetic_order": "none"}, "notes_on_the_results": {"notes": ["The plasma frequency is 2.31 eV in the ab plane and 5.10 along c, with a root mean square of 3.50. On their own k-mesh, these sums have 0.88 states per eV and atom at the Fermi level.", "The resistivity times λ is 25.8 × 10⁻¹⁶ Ω m² in the ab plane and 6.53 along c, with a harmonic mean of 13.0."]}, "run_times": {"this_property": ["r²SCAN single point with band energies, 2 runs (9 atoms, 432 k-points): 19 s (bands at 64 k-points) and 26 s (bands at 132 k-points) on 4 vCPUs (AMD EPYC).", "r²SCAN single point with band energies, 5 runs (9 atoms, 432 k-points): from 13 s (bands at 320 k-points) to 26 s (bands at 740 k-points) on 16 vCPUs, summing to 97 s.", "BoltzTraP2, band interpolation and Boltzmann transport, 4 runs (9 atoms, 9 bands): from 4 s (64 irreducible k-points) to 8 s (740 irreducible k-points) on 4 vCPUs (Intel Xeon), summing to 22 s.", "Together these used 30 vCPU-minutes."]}}